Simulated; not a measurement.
{"title": "Si (adatom) + In (top layer) → Si (top layer) + In (adatom), on InN(11-20), with its path", "sort": "an adatom's exchange into the top layer", "process": "epitaxy on InN from the vapour, or its doping, pretreatment or contamination", "equation": "Si (adatom) + In (top layer) → Si (top layer) + In (adatom)", "surface": "InN(11-20): the unreconstructed a-plane. It is clean. Before the step it holds one adatom, in the lowest place that was found outside the top layer. The displaced atom ends wherever the lowest path that was found leaves it, which needn't be its own lowest place.", "series": [{"series": "an adatom's exchange into the top layer, as the crystal changes (dopant: Si; its sublattice: cation sites; face: (11-20); cover: none)", "what_changes": "the crystal", "here": "InN"}, {"series": "an adatom's exchange into the top layer, as the face changes (dopant: Si; its sublattice: cation sites; crystal: InN; cover: none)", "what_changes": "the face", "here": "(11-20)"}, {"series": "an adatom's exchange into the top layer, as the dopant changes (its sublattice: cation sites; crystal: InN; face: (11-20); cover: none)", "what_changes": "the dopant", "here": "Si"}], "method": {"slab": "The slab has 5 atomic layers, and was built at the bulk's r²SCAN+rVV10 lattice constants. Its lowest layer is held, as is the underside's ending of H. The top's reconstruction and cover were chosen, and weren't tested against others. For this record DFT relaxed all but the 32 held atoms of the slab's 97 (In₄₀SiN₄₀H₁₆), in a periodic cell of 12.25 by 11.41 Å at 90° (1.40 nm²) that is 22.5 Å high.", "dft": "Plane-wave PAW DFT in our DFT code, with a cutoff of 510 eV (around which the plane waves fade out), a 2×2 mesh of k-points shifted from Γ by 0.5 and 0.5 of a step, Gaussian smearing of 0.02 eV and a dipole correction. Structures were converged on r²SCAN+rVV10's own forces, to 0.03 eV/Å unless a doubt says otherwise, by our optimiser, in which a learned potential only chooses the next point. Each energy is then a single point with a search for lower electronic states, magnetic ones included. The values in HSE06-D3(BJ), rev-vdW-DF2 and RPBE are such single points on r²SCAN+rVV10's structures, and not those methods' own minima or saddles. RPBE has no dispersion term, so can put a state that dispersion binds, as it does a large adsorbed molecule, far too high.", "search": "Paths were searched with the potential PET-MAD (PET-MAD-S 1.6, learned from r²SCAN without spin), with D3(BJ) added. It relaxed 32 chains of images to 8 given ends, and found 29 paths, repeats included. DFT's path ran on past the finished exchange, to an end that was little or no lower, and that tail is left out. 3 of the lowest paths were then tried in DFT. The record gives one that runs downhill from the gas if there is one, and otherwise the lowest, preferring those without side reactions. Each saddle has a negative curvature in DFT, and was followed down on both sides. A lower path, or another reaction altogether, may exist.", "zero_point_terms": "They are harmonic, from the vibrations of 7 atoms at and around the reacting bonds, with all the others held. Each is for r²SCAN+rVV10's own states, and needn't suit a method whose value is between others.", "warnings": "The optimiser's points go through the program's interface for dynamics, which can warn of a trajectory's energy whenever the search jumps to an unrelated structure. A real change of electronic state at a given structure shows against its single point, and is then listed as a doubt."}, "known_errors": ["This sort of step hasn't been checked against measurements. Where 17 of our saddles' energies from the gas were set against experiments, mostly for small molecules on silicon and metals, r²SCAN+rVV10 was off by 0.38 eV on average (70% of their mean size), and too low in 16. On the same structures the error was 0.30 eV (55%) in rev-vdW-DF2, 0.28 eV (51%) in RPBE.", "In 94 random steps of this kind, a second search with two to four times the tries found a path more than 0.1 eV lower, or one with no barrier, in 6, where barriers averaged 1.0 eV. Six slower ones hadn't ended, and neither search can find a mechanism that wasn't among its routes.", "On our structures, mostly of non-metals, VASP's single points repeated 133 of r²SCAN+rVV10's barriers to 0.008 eV on average (1% of their mean size), and 159 reaction energies to 0.012 eV (1%). A finer k-mesh moved such values by under 0.01 eV on average (under 1%), and by 0.17 eV at most.", "Energies are electronic ones, extrapolated to no smearing, with no zero-point, thermal or entropy terms and no spin–orbit coupling. They hold for this slab and coverage, and the slab's size wasn't varied for this case."], "reacting_bonds": {"site_and_mechanism": "the Si adatom takes a top In atom's place, and pushes it out onto the surface"}, "outcome": "One saddle was found on the path.", "values": [{"quantity": "barrier", "definition": "The energy of the saddle less that of the surface before the step.", "eV": {"r²SCAN+rVV10": 0.08, "HSE06-D3(BJ)": 0.05, "rev-vdW-DF2": 0.07, "RPBE": 0.04}, "agreement": "The slab's 3 methods with dispersion span 0.03 eV.", "zero_point_term_to_add_eV": {"r²SCAN+rVV10": -0.02}}, {"quantity": "reverse barrier", "definition": "The energy of the saddle less that of the path's end.", "eV": {"r²SCAN+rVV10": 2.5, "HSE06-D3(BJ)": 2.56, "rev-vdW-DF2": 2.4, "RPBE": 2.35}, "agreement": "The slab's 3 methods with dispersion span 0.16 eV, or 6% of r²SCAN+rVV10's value.", "zero_point_term_to_add_eV": {"r²SCAN+rVV10": -0.05}}, {"quantity": "reaction energy", "definition": "The energy of the path's end less that of the surface before the step. It's negative where the step releases energy. The product is the minimum in which this path ends, and may not be the lowest.", "eV": {"r²SCAN+rVV10": -2.42, "HSE06-D3(BJ)": -2.5, "rev-vdW-DF2": -2.34, "RPBE": -2.32}, "agreement": "The slab's 3 methods with dispersion agree on the sign, and span 0.16 eV, or 7% of r²SCAN+rVV10's value. RPBE, without dispersion, has the same sign as r²SCAN+rVV10.", "zero_point_term_to_add_eV": {"r²SCAN+rVV10": 0.04}}, {"quantity": "reaction energy to the lowest product found", "definition": "The same equation's energy, to the lowest product of a separate search over sites and conformers, which a learned potential proposed and DFT relaxed. No path to that product was calculated. This case's series take this value. In it In13 is bonded to N7, N12, N24 and In10; Si97 is bonded to N12, N15 and N27. The surface has also rebuilt (In10–In14 formed, and In10–N12 and In10–N24 parted), which the value includes.", "eV": {"r²SCAN+rVV10": -3.18, "HSE06-D3(BJ)": -3.27, "rev-vdW-DF2": -2.97, "RPBE": -2.97}, "agreement": "The slab's 3 methods with dispersion agree on the sign, and span 0.30 eV, or 9% of r²SCAN+rVV10's value. RPBE, without dispersion, has the same sign as r²SCAN+rVV10."}], "rate_constants": {"about": "log₁₀ of rates in s⁻¹ over one saddle at one site, by harmonic transition-state theory. Each takes its method's energies, and r²SCAN+rVV10's quantum vibrations of the atoms that the zero-point terms cover, with those under 50 cm⁻¹ raised to that. The spread is that of the methods with dispersion. It isn't the whole error, since tunnelling, other paths, anharmonic motion and the other atoms' entropy are left out. None is given where a barrier is too low for the theory, or from a molecule that the method binds by under 3kT. They haven't been checked against measurements, and aren't rates of growth or etching.", "tables": [{"of": "Backwards from the path's end over the saddle.", "rates": [{"celsius": 400, "log10_per_second": {"r²SCAN+rVV10": -4.6, "HSE06-D3(BJ)": -5.0, "rev-vdW-DF2": -3.9, "RPBE": -3.5}, "spread_in_decades": 1.1}, {"celsius": 550, "log10_per_second": {"r²SCAN+rVV10": -1.2, "HSE06-D3(BJ)": -1.5, "rev-vdW-DF2": -0.6, "RPBE": -0.3}, "spread_in_decades": 0.9}, {"celsius": 700, "log10_per_second": {"r²SCAN+rVV10": 1.1, "HSE06-D3(BJ)": 0.9, "rev-vdW-DF2": 1.6, "RPBE": 1.9}, "spread_in_decades": 0.7}]}]}, "notes": ["Where two minima follow each other on the path, the saddle between them wasn't located. They can differ in conformation or in bonding."], "states": {"about": "All of these are r²SCAN+rVV10's, unless a key names another method. An atom's number is its place in the cell, and a bonded neighbour is any atom within about 1.3 times the sum of the covalent radii, which at a saddle can be a mere contact. Energies count from the surface before the step, with any arriving gas far away. An imaginary wavenumber is from DFT's curvature along a direction that the optimiser's model gave, so its size is a lower limit. A slab's gap and edges are those of the whole thin slab at its k-points, surface states and underside included, so they aren't the material's own. Those points omit Γ, so they can overstate even the slab's gap, and serve only to compare states. The dipole is the whole cell's, and is positive where its positive end is on top.", "in_order": [{"state": "the surface before the step", "is": "a minimum", "energy_eV": 0.0, "bonded_neighbours_Å": {"In10": "N12 2.32, N24 2.36, N8 2.50", "Si97": "N12 1.65, N7 1.67, In13 2.50"}, "bader_charges_e": {"In10": 0.8, "Si97": 2.14}, "gap_eV": {"r²SCAN+rVV10": 0.73, "HSE06-D3(BJ)": 1.03}, "band_edges_from_the_vacuum_eV": {"r²SCAN+rVV10": {"highest_filled": -4.54, "lowest_empty": -3.81}, "HSE06-D3(BJ)": {"highest_filled": -4.56, "lowest_empty": -3.53}}, "dipole_e_Å": 0.48}, {"state": "the path's start", "is": "a minimum", "energy_eV": 0.0}, {"state": "the saddle", "is": "a saddle", "energy_eV": 0.08, "imaginary_wavenumber_per_cm": 143, "bonded_neighbours_Å": {"In10": "N24 2.36, N8 2.63, Si97 2.98", "Si97": "N12 1.63, N7 1.67, In13 2.46, In10 2.98"}, "bader_charges_e": {"In10": 0.7, "Si97": 2.14}, "gap_eV": {"r²SCAN+rVV10": 0.87, "HSE06-D3(BJ)": 1.29}, "dipole_e_Å": 0.45}, {"state": "intermediate 1", "is": "a minimum", "energy_eV": -0.04, "bonded_neighbours_Å": {"In10": "N24 2.36, N8 2.59, Si97 2.92", "Si97": "N12 1.67, N7 1.69, In13 2.55, In10 2.92"}, "bader_charges_e": {"In10": 0.7, "Si97": 1.88}, "gap_eV": {"r²SCAN+rVV10": 0.64, "HSE06-D3(BJ)": 1.03}, "dipole_e_Å": 0.43, "other_bonds_since_the_reactants": "N12–In13 formed, and In10–N12 parted"}, {"state": "the path's end", "is": "a minimum", "energy_eV": -2.42, "bonded_neighbours_Å": {"In10": "N4 2.42, Si97 2.80, In6 2.92", "Si97": "N12 1.71, N7 1.72, N24 1.80, In10 2.80"}, "bader_charges_e": {"In10": 0.46, "Si97": 2.47}, "gap_eV": {"r²SCAN+rVV10": 0.48, "HSE06-D3(BJ)": 0.82}, "dipole_e_Å": 0.52, "other_bonds_since_the_reactants": "N4–In10, In6–In10, N12–In13 and N24–Si97 formed, and N8–In10, In10–N12, In10–N24 and In13–Si97 parted"}]}, "structures": {"about": "Positions in Å of the reacting groups and the atoms that hold them, with the vacuum along +z. The slab is periodic in its plane, so two bonded atoms may be printed a cell apart. The minima and saddles are r²SCAN+rVV10's.", "the path's start": "N4 7.24 2.21 14.49; In6 11.34 3.04 14.32; N7 5.17 5.28 14.49; N8 11.06 5.11 14.49; In10 8.64 5.19 15.06; N12 7.56 7.20 14.59; In13 4.74 8.81 14.66; N24 8.31 4.95 12.74; Si97 6.02 6.67 14.82", "the saddle": "N4 7.25 2.21 14.49; In6 11.37 3.03 14.30; N7 5.11 5.20 14.49; N8 11.07 5.09 14.50; In10 8.51 5.19 15.12; N12 7.20 7.48 14.43; In13 4.80 8.81 14.73; N24 8.27 4.98 12.78; Si97 5.90 6.61 14.89", "the path's end": "N4 7.26 2.24 14.56; In6 11.17 2.92 14.70; N7 5.47 5.14 14.25; N8 11.19 5.04 14.48; In10 8.61 3.91 15.68; N12 7.14 7.45 14.26; In13 5.39 8.59 14.28; N24 8.06 5.11 12.83; Si97 7.08 5.73 14.21"}, "run_times": ["relaxations with the learned potential PET-MAD and D3(BJ), 5 runs (97 atoms): 63 to 106 s each on 8 vCPUs (Intel Xeon).", "r²SCAN+rVV10 relaxation in our DFT code, with the learned potential PET-MAD choosing the steps, 7 runs (97 atoms): 42 to 161 s each on 16 vCPUs (AMD EPYC, Intel Xeon).", "r²SCAN+rVV10 single point in our DFT code, with a search for lower electronic states, 11 runs (97 atoms): 135 to 409 s each on 16 vCPUs (AMD EPYC, Intel Xeon).", "search for the step's paths with the learned potential PET-MAD and D3(BJ) (97 atoms): 3,044 s on 16 vCPUs (AMD EPYC).", "r²SCAN+rVV10 search for saddles and their ends in our DFT code, with the learned potential PET-MAD choosing the steps (97 atoms): 3,750 s on 16 vCPUs (Intel Xeon).", "rev-vdW-DF2 single point in our DFT code, with a search for lower electronic states, 2 runs (97 atoms): 115 to 145 s each on 16 vCPUs (AMD EPYC).", "RPBE single point in our DFT code, with a search for lower electronic states, 2 runs (97 atoms): 89 to 183 s each on 16 vCPUs (AMD EPYC, Intel Xeon).", "HSE06-D3(BJ) single point in our DFT code, with a search for lower electronic states, 2 runs (97 atoms): 607 to 1,169 s each on 16 vCPUs (AMD EPYC).", "rev-vdW-DF2 single points on 3 structures in our DFT code, with a search for lower electronic states (97 atoms): 278 s on 16 vCPUs (AMD EPYC).", "RPBE single points on 3 structures in our DFT code, with a search for lower electronic states (97 atoms): 1,197 s on 16 vCPUs (Intel Xeon).", "HSE06-D3(BJ) single points on 3 structures in our DFT code, with a search for lower electronic states (97 atoms): 4,240 s on 16 vCPUs (Intel Xeon).", "r²SCAN+rVV10 force constants by finite differences in our DFT code, 4 runs (97 atoms): 593 to 878 s each on 16 vCPUs (AMD EPYC, Intel Xeon)."]}